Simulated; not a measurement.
{"formula": "La2ScVO6", "space_group": "P2_1/c", "property": "electronic permittivity and Born charges", "method": {"name": "HSE06 perturbation theory, with the ions held, on the structure from r²SCAN+U (U = 1 eV on V), in its magnetic order", "program": "dft", "known_error": "In our tests of HSE06 on 15 magnetic insulators, beside four in which it gave no value or didn't finish, the electronic permittivity was typically 6% from the measured one, and no crystal's mean error was much over 10%, except in two compounds of Eu, whose values were 20 and 51% too high."}, "notes": ["The indices and the reflectance, at normal incidence, hold well below the gap and above the vibrations, and the polarisability is by Clausius and Mossotti's relation. A single permittivity is a mean over directions, and the single index and the reflectance follow from the mean electronic permittivity. The principal indices are listed lowest first, and the birefringence is their spread.", "Tensors have x along a and y in the plane of a and b, and a Born tensor is that of the atom at its site's listed position, with a row for each direction of the field. An element's sites are numbered in the structure's order.", "The structure's stability wasn't tested in HSE06.", "The remaining notes are on the crystal's structure and ground state.", "In our tests on oxides, the gap in r²SCAN with a U missed measured ones by 0.5 eV on average, and was about as often too wide as too narrow.", "r²SCAN+U can choose the wrong magnetic order, or give one to a crystal that really has none."], "caution": "Some of these results are doubtful; see the notes after them.", "values": {"electronic_permittivity": 4.6, "refractive_index": 2.14, "principal_refractive_indices": [2.113, 2.154, 2.168], "birefringence": 0.055, "reflectance_below_the_gap": 0.133, "electronic_polarisability_Å3_per_formula_unit": 16.6, "electronic_permittivity_tensor": [[4.69, 0, -0.05], [0, 4.64, 0], [-0.05, 0, 4.47]], "born_charges_e": [{"site": "La", "mean": 4.2, "tensor": [[4.39, -0.29, -0.04], [-0.13, 4.18, 0.04], [-0.03, 0.04, 4.03]]}, {"site": "Sc", "mean": 4.08, "tensor": [[4.14, -0.15, 0.09], [-0.05, 4.06, 0.14], [0.01, 0.08, 4.02]]}, {"site": "V", "mean": 3.44, "tensor": [[3.69, -0.07, -0.21], [-0.14, 3.65, 0.03], [-0.38, 0.12, 2.99]]}, {"site": "O1", "mean": -2.62, "tensor": [[-2.57, -0.27, -0.01], [-0.27, -2.19, 0.02], [0.04, -0.02, -3.11]]}, {"site": "O2", "mean": -2.67, "tensor": [[-2.91, 0.53, 0.09], [0.53, -2.86, 0.13], [0.12, 0.16, -2.23]]}, {"site": "O3", "mean": -2.67, "tensor": [[-2.83, -0.51, 0.02], [-0.55, -2.99, 0.2], [0.05, 0.24, -2.2]]}]}, "structure": {"cell": {"a": 5.589, "b": 5.654, "c": 9.8, "beta": 124.58}, "sites": [["La", "4e", 0.2582, 0.0412, 0.7506], ["Sc", "2a", 0, 0, 0], ["V", "2d", 0.5, 0, 0.5], ["O", "4e", 0.1644, 0.0233, 0.2508], ["O", "4e", 0.2592, 0.7026, 0.0451], ["O", "4e", 0.3437, 0.2131, 0.0451]], "relaxed_in": "r²SCAN+U (U = 1 eV on V)", "starting_structure": "a calculated one from the Alexandria database"}, "ground_state": {"method": "r²SCAN+U", "program": "dft", "energy_above_hull_meV_per_atom": 5, "magnetic_order": "antiferromagnetic"}, "notes_on_the_results": {"notes": ["Where the gap without exact exchange is narrow or closed, as it is here, HSE06's electronic permittivity can be far off."]}, "run_times": {"this_property": ["HSE06 single point (20 atoms, 36 k-points, spin-polarised): 14 min on 16 vCPUs (AMD EPYC).", "HSE06 DFPT permittivity and Born charges with their ground state (20 atoms, 36 k-points, further k-points of its own for the field's response, spin-polarised): 7.3 min on 32 vCPUs (AMD EPYC).", "Together these used 7.6 vCPU-hours."]}}